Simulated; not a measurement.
{"film": "amorphous GeO₂", "guest": "Au", "method": "Plane-wave PAW DFT in our DFT code, at Γ, in fixed periodic cells with one added atom of the guest. Many starts were proposed by a learned potential, and r²SCAN found every structure here, with a cutoff of 330 eV, coarse grids and a held total spin. Energies are single points at those structures, with a free spin and the program's search for lower electronic states, in r²SCAN, r²SCAN+rVV10 and PBEsol at 570 eV, and in HSE06 and DD-PBE0 at 510 eV. (The cutoffs are smooth, and the program's warnings quote their upper ends, 10% higher.) Another method may prefer another site, spin or path than r²SCAN's. DD-PBE0 is PBE0 with 1/ε∞ of exact exchange, here 0.4. A full shell with a wide gap was tested for a magnetic state only in r²SCAN. There is no spin–orbit coupling, and no thermal or zero-point term. A cell's highest filled and lowest empty Kohn–Sham levels are given where they lie at the guest, shifted for its images, which can put them outside the gap.", "cells": "The film is modelled by 6 periodic cells, with no surface, which were chosen from 11 for a low energy and a wide gap. First the learned potential PET-MAD-S 1.6 quenched them from the melt at a median rate of about 60 K/ps, with springs to keep hot anions from pairing. r²SCAN, in an earlier build of our DFT code, then aged each by keeping whichever of over 100 local disturbances lowered it, and r²SCAN+rVV10 relaxed it to zero stress. This record uses 2 of them.", "check_against_measurements": "We found no measured energy of solution or charge level to check these against. Ten ions' bonds in silica, two silicate glasses and As₂Se₃ were a mean of 3.7% from those in X-ray absorption, and mostly too long, which missed our mark of 3%. The measured ions have compensating charges nearby, which these lack, and six are in a glass of another composition.", "known_errors": "Cells scatter by a median 0.14 eV, and in 10 trials another seed's first search moved the stablest energy by a mean of 0.15 eV (each about 6% of a typical one), and at worst by 0.65 eV. In cells four times as large, 9 energies at charge +1 moved by a mean of 0.02 eV (about 1%), 16 at +2 by 0.10 eV (2%), and 10 at higher charges by 0.25 eV (5%), and at worst by 0.53 eV. About a tenth of charged sites have a potential that is centred away from the guest, and can be further off. VASP's r²SCAN, at the same structures, differed from 21 energies of solution by a mean of 0.04 eV (1.5%). A search twice as hard found a site over 0.1 eV lower for 16 of 81 charges, and ended that much higher for 3. Real films have rarer and deeper sites, and other defects, than a few small cells do, and their density may differ.", "film_alone": {"atoms_in_a_cell": {"Ge": 36, "O": 72}, "density_g_per_cm3": 3.45, "r²SCAN_permittivity_at_Γ_as_a_median_of_three_cells": {"static": 5.12, "optical": 2.5}, "gap_at_Γ_eV": {"r²SCAN": 4.08, "r²SCAN+rVV10": 4.04, "PBEsol": 3.39, "HSE06": 5.33, "DD-PBE0": 7.73}}, "definitions": "An energy of solution is that of moving one atom from its own crystal (fcc Au, relaxed in each semilocal method on a dense mesh), or from the vacuum, to the lowest site found in a cell. Any electrons go to or from the middle of that method's gap. A real contact sets another Fermi level, and each eV higher adds the charge × 1 eV, so a negative energy needn't mean that the metal dissolves. A charge is the whole cell's, and needn't be the guest's oxidation state. Its images are corrected by Kumagai and Oba's scheme. Charges from −1 to +3 were tried. A learned potential relaxed over 100 starts in a cell, in its voids and its bonds, and at each charge r²SCAN relaxed the lowest few and some others. The guest replaces no atom, so a slow reaction with the film could end lower. A charge has values only if r²SCAN leaves no loose electron, hole or spin in the film in at least half of the cells, though the film's own bonds may take up or give a pair of electrons. A level under 0 or over the gap lies in a band. Two of the film's atoms count as bonded up to 0.33 Å over their covalent radii's sum, unless both are Si, Ge, B or P and they share two or more N, O or C neighbours. A bond is listed as broken or made only if their distance also changes by over 0.5 Å, and a metal's contacts with metals, Si or Ge aren't listed.", "stablest_charge_at_mid-gap": {"r²SCAN": "+1", "r²SCAN+rVV10": "+1", "PBEsol": "+1", "HSE06": "+1", "DD-PBE0": "+1"}, "its_mean_energy_of_solution_eV": {"from_its_crystal": {"r²SCAN": 1.33, "r²SCAN+rVV10": 1.35, "PBEsol": 1.5}, "from_the_free_atom": {"r²SCAN": -2.1, "r²SCAN+rVV10": -2.47, "PBEsol": -2.23, "HSE06": -1.86, "DD-PBE0": -2.07}}, "references'_moments_μB": {"the_free_atom": 1.0}, "mean_charge_levels_over_the_valence_edge_eV": {"r²SCAN": {"+3/+2": -0.74, "+2/+1": 0.28, "+1/−1": 2.87}, "r²SCAN+rVV10": {"+3/+2": -0.73, "+2/+1": 0.32, "+1/−1": 2.86}, "PBEsol": {"+3/+2": -0.61, "+2/+1": 0.2, "+1/−1": 2.47}, "HSE06": {"+3/+2": -0.09, "+2/+1": 0.92, "+1/−1": 3.87}, "DD-PBE0": {"+3/+2": 0.95, "+2/+1": 2.18, "+1/−1": 5.38}}, "methods_agree_on": {"the_stablest_charge": true, "the_sign_from_its_crystal": true, "the_sign_from_the_free_atom": true}, "by_charge": {"−1": {"mean_from_its_crystal_eV": {"r²SCAN+rVV10": 3.02, "PBEsol": 3.05}, "mean_from_the_free_atom_eV": {"r²SCAN+rVV10": -0.79, "PBEsol": -0.68, "HSE06": 0.55, "DD-PBE0": 0.97}, "r²SCAN_lowest_sites": {"cell 1": {"charge_correction_in_that_eV": 0.23, "film's_bonds_changed": {"made": {"Ge–O": 1}}, "neighbours_Å": "O 2.21, Ge 2.29", "guest's_Bader_charge_e": -0.06, "cell's_moment_μB": 0, "highest_filled_level": {"over_the_film's_valence_edge_eV": 2.29, "share_on_the_guest": 0.46}, "atoms_within_3.6_Å_of_the_guest_xyz": "O -0.58 -0.11 -2.13; Ge -0.57 0.35 2.19; O 1.37 -2.45 0.95; O -1.34 1.98 1.78; Ge -2.36 0.23 -1.83; O -2.96 -0.42 -0.32; Ge -0.03 -1.66 -2.80; O 1.38 -2.26 -1.99; O -0.45 -1.77 2.86"}, "cell 2": {"from_its_crystal_eV": 2.81, "charge_correction_in_that_eV": 0.25, "film's_bonds_changed": {"broken": {"Ge–O": 1}, "made": {"Ge–O": 1}}, "neighbours_Å": "O 2.22, Ge 2.31", "guest's_Bader_charge_e": 0.02, "cell's_moment_μB": 0, "highest_filled_level": {"over_the_film's_valence_edge_eV": 2.01, "share_on_the_guest": 0.51}, "atoms_within_3.6_Å_of_the_guest_xyz": "O 1.90 0.06 1.15; Ge -2.30 -0.15 0.05; O -1.33 -2.66 -0.41; O -2.39 -1.07 1.65; O 1.26 -2.38 -1.56; Ge 1.37 0.65 2.76; O 0.46 -2.85 1.44; O -2.95 1.48 0.41; O 0.35 -0.61 3.39"}}}, "0": {"mean_from_its_crystal_eV": {"r²SCAN": 2.6, "r²SCAN+rVV10": 2.63, "PBEsol": 2.8}, "mean_from_the_free_atom_eV": {"r²SCAN": -0.83, "r²SCAN+rVV10": -1.19, "PBEsol": -0.93, "HSE06": -0.14, "DD-PBE0": 0.02}, "r²SCAN_lowest_sites": {"cell 1": {"from_its_crystal_eV": 2.6, "film's_bonds_changed": "none", "neighbours_Å": "O 2.39, Ge 2.45", "guest's_Bader_charge_e": 0.23, "cell's_moment_μB": 1.0, "guest's_Hirshfeld_moment_μB": 0.46, "highest_filled_level": {"over_the_film's_valence_edge_eV": 2.17, "share_on_the_guest": 0.44}, "lowest_empty_level": {"over_the_film's_valence_edge_eV": 2.98, "share_on_the_guest": 0.43}, "atoms_within_3.6_Å_of_the_guest_xyz": "O 2.30 0.62 0.27; Ge -1.44 1.92 -0.54; O -0.60 -1.96 1.87; O -2.42 0.53 -1.35; O -0.26 2.81 0.53; O 1.81 -2.24 0.64; O -2.78 -0.21 1.35; O 1.60 -0.04 2.84; Ge -3.48 -0.34 -0.28; Ge 3.02 0.24 1.86; O -1.02 2.71 -2.08; O 1.87 2.31 -1.98; Ge 3.10 1.50 -1.06"}, "cell 2": {"from_its_crystal_eV": 2.59, "film's_bonds_changed": "none", "neighbours_Å": "O 2.45, Ge 2.52", "guest's_Bader_charge_e": 0.21, "cell's_moment_μB": 1.0, "guest's_Hirshfeld_moment_μB": 0.54, "highest_filled_level": {"over_the_film's_valence_edge_eV": 2.05, "share_on_the_guest": 0.5}, "lowest_empty_level": {"over_the_film's_valence_edge_eV": 2.89, "share_on_the_guest": 0.48}, "atoms_within_3.6_Å_of_the_guest_xyz": "O 0.31 -0.62 2.35; Ge 1.25 2.15 -0.45; O -0.17 -2.72 -0.26; O 1.11 1.48 -2.15; O 2.38 1.62 0.86; O -0.19 3.10 -0.06; O -2.65 -1.90 0.46; O 2.23 -2.42 0.95; Ge 1.72 -1.74 2.46"}}}, "+1": {"mean_from_its_crystal_eV": {"r²SCAN": 1.33, "r²SCAN+rVV10": 1.35, "PBEsol": 1.5}, "mean_from_the_free_atom_eV": {"r²SCAN": -2.1, "r²SCAN+rVV10": -2.47, "PBEsol": -2.23, "HSE06": -1.86, "DD-PBE0": -2.07}, "r²SCAN_lowest_sites": {"cell 1": {"from_its_crystal_eV": 1.23, "charge_correction_in_that_eV": 0.24, "film's_bonds_changed": "none", "neighbours_Å": "O 2.01, O 2.04", "guest's_Bader_charge_e": 0.54, "cell's_moment_μB": 0, "highest_filled_level": {"over_the_film's_valence_edge_eV": 0.15, "share_on_the_guest": 0.77}, "atoms_within_3.6_Å_of_the_guest_xyz": "O -1.60 -1.16 0.36; O 1.64 1.21 -0.12; O 1.95 -0.13 2.28; Ge -1.81 -1.51 2.13; Ge 2.63 1.20 1.39; Ge 1.81 2.16 -1.67; O 0.41 1.87 -2.66; Ge -1.94 -2.63 -0.69; O -1.84 -1.87 -2.26; O -0.33 -2.11 2.77"}, "cell 2": {"from_its_crystal_eV": 1.43, "charge_correction_in_that_eV": 0.26, "film's_bonds_changed": "none", "neighbours_Å": "O 2.08, O 2.10", "guest's_Bader_charge_e": 0.57, "cell's_moment_μB": 0, "highest_filled_level": {"over_the_film's_valence_edge_eV": 0.07, "share_on_the_guest": 0.76}, "atoms_within_3.6_Å_of_the_guest_xyz": "O 0.49 1.35 1.51; O -0.17 -1.29 -1.64; O 2.33 -0.17 -1.82; O 3.00 -0.53 0.97; Ge 1.85 2.46 1.00; Ge 1.25 -1.19 -2.76; O 2.60 1.91 -0.46; Ge -0.97 -2.91 -1.44; Ge -0.41 1.93 2.96; O 0.81 2.04 -2.83; O -2.44 -2.56 -0.61"}}}, "+2": {"mean_from_its_crystal_eV": {"r²SCAN": 3.09, "r²SCAN+rVV10": 3.05, "PBEsol": 3.0}, "mean_from_the_free_atom_eV": {"r²SCAN": -0.34, "r²SCAN+rVV10": -0.77, "PBEsol": -0.73, "HSE06": -0.11, "DD-PBE0": -0.38}, "r²SCAN_lowest_sites": {"cell 1": {"from_its_crystal_eV": 3.08, "charge_correction_in_that_eV": 0.98, "film's_bonds_changed": {"made": {"Ge–O": 1}}, "neighbours_Å": "O 2.04, O 2.10, O 2.32", "guest's_Bader_charge_e": 1.02, "cell's_moment_μB": 1.0, "guest's_Hirshfeld_moment_μB": 0.57, "highest_filled_level": {"over_the_film's_valence_edge_eV": -0.99, "share_on_the_guest": 0.39}, "lowest_empty_level": {"over_the_film's_valence_edge_eV": 0.11, "share_on_the_guest": 0.56}}, "cell 2": {"from_its_crystal_eV": 3.11, "charge_correction_in_that_eV": 1.06, "film's_bonds_changed": {"made": {"Ge–O": 1}}, "neighbours_Å": "O 2.13, O 2.19, O 2.27, O 2.30", "guest's_Bader_charge_e": 1.03, "cell's_moment_μB": 1.0, "guest's_Hirshfeld_moment_μB": 0.55, "highest_filled_level": {"over_the_film's_valence_edge_eV": -0.85, "share_on_the_guest": 0.41}, "lowest_empty_level": {"over_the_film's_valence_edge_eV": 0.36, "share_on_the_guest": 0.55}, "atoms_within_3.6_Å_of_the_guest_xyz": "O 1.19 1.21 -1.29; O 1.63 0.49 1.38; O -1.15 -1.51 1.24; O -1.97 -0.56 -1.05; O 0.52 2.88 0.66; Ge -2.14 -2.11 -0.16; Ge 1.75 2.26 1.75; Ge 1.00 3.10 -1.02; Ge 2.14 -0.74 2.61; Ge 1.44 0.86 -3.07; O 0.58 -1.08 3.35; O -1.12 -3.30 -0.89"}}}, "+3": {"mean_from_its_crystal_eV": {"r²SCAN": 5.88, "r²SCAN+rVV10": 5.8, "PBEsol": 5.31}, "mean_from_the_free_atom_eV": {"r²SCAN": 2.45, "r²SCAN+rVV10": 1.98, "PBEsol": 1.58, "HSE06": 2.65, "DD-PBE0": 2.54}, "r²SCAN_lowest_sites": {"cell 1": {"from_its_crystal_eV": 5.86, "charge_correction_in_that_eV": 2.42, "film's_bonds_changed": "none", "neighbours_Å": "O 2.03, O 2.04, O 2.04, O 2.06", "guest's_Bader_charge_e": 1.31, "cell's_moment_μB": 0, "lowest_empty_level": {"over_the_film's_valence_edge_eV": -0.6, "share_on_the_guest": 0.43}, "atoms_within_3.6_Å_of_the_guest_xyz": "O -0.12 -2.02 0.17; O 0.26 2.01 -0.22; O 1.30 -0.54 1.48; O -1.25 0.54 -1.55; O -1.12 1.51 1.95; Ge -0.28 2.07 -1.98; Ge 1.52 -2.30 0.98; O 0.18 -1.09 -2.84; Ge -0.44 2.94 1.24; Ge -1.53 -0.89 -2.75; O 2.85 -0.02 -1.73; O -2.14 -2.15 -1.73; Ge -1.08 -3.22 -0.87; Ge 2.73 0.36 2.26; O 2.76 1.82 1.34"}, "cell 2": {"from_its_crystal_eV": 5.89, "charge_correction_in_that_eV": 2.38, "film's_bonds_changed": {"made": {"Ge–O": 1}}, "neighbours_Å": "O 2.02, O 2.05, O 2.11, O 2.12", "guest's_Bader_charge_e": 1.29, "cell's_moment_μB": 0, "lowest_empty_level": {"over_the_film's_valence_edge_eV": -0.92, "share_on_the_guest": 0.42}, "atoms_within_3.6_Å_of_the_guest_xyz": "O 1.06 1.16 -1.27; O 1.55 0.46 1.27; O -1.03 -1.42 1.18; O -1.77 -0.50 -1.06; Ge -2.05 -2.09 -0.20; O 0.48 2.88 0.63; Ge 1.72 2.26 1.71; Ge 2.18 -0.77 2.54; Ge 0.96 3.17 -1.03; Ge 1.43 0.82 -3.09; O 0.65 -1.04 3.34; O -1.05 -3.27 -0.92"}}}}, "run_times": ["the guest's starting places, by geometry alone, 2 runs: 8 to 9 s each on 4 vCPUs (AMD EPYC 9755).", "relaxations with a learned potential, and not DFT, 20 runs (109 atoms): 5 to 22 s each on one shared H100.", "relaxations at each charge, in r²SCAN at the searches' cutoff, in our DFT code, 2 runs (109 atoms): 146 to 184 s each on one H100.", "single points in r²SCAN, then r²SCAN+rVV10, then PBEsol, with the search for lower states, in our DFT code, 12 runs (108 to 109 atoms): 54 to 376 s each on 8 vCPUs (AMD EPYC, AMD EPYC 9755).", "single points in HSE06, then DD-PBE0, with the search for lower states, in our DFT code, 2 runs (108 atoms): 15 s each on one H200.", "single points in HSE06, then DD-PBE0, with the search for lower states, in our DFT code, 6 runs (109 atoms): 16 to 38 s each on one H100.", "relaxations of the film with the guest taken out, in r²SCAN at the searches' cutoff, in our DFT code, 2 runs (108 atoms): 449 to 613 s each on 4 vCPUs (AMD EPYC 9755).", "single points in HSE06, then DD-PBE0, with the search for lower states, in our DFT code, 4 runs (109 atoms): 309 to 1,262 s each on 16 vCPUs (Intel Xeon 6975P-C).", "the free atom in r²SCAN, in our DFT code (1 atoms): 26 s on 8 vCPUs (AMD EPYC).", "the free atom in r²SCAN+rVV10, in our DFT code (1 atoms): 33 s on 8 vCPUs (AMD EPYC).", "the free atom in PBEsol, in our DFT code (1 atoms): 16 s on 8 vCPUs (AMD EPYC).", "the free atom in HSE06, in our DFT code (1 atoms): 22 s on 8 vCPUs (AMD EPYC).", "the free atom in DD-PBE0, in our DFT code (1 atoms): 44 s on 8 vCPUs (AMD EPYC 9755).", "the guest's own crystal, relaxed in r²SCAN, in our DFT code (1 atoms): 10 s on 8 vCPUs (AMD EPYC).", "the guest's own crystal, relaxed in r²SCAN+rVV10, in our DFT code (1 atoms): 11 s on 8 vCPUs (AMD EPYC).", "the guest's own crystal, relaxed in PBEsol, in our DFT code (1 atoms): 8 s on 8 vCPUs (AMD EPYC)."]}